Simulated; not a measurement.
{"formula": "MgPt5Te", "space_group": "P4/mmm", "property": "plasma frequency and Fermi velocity", "method": {"name": "r²SCAN", "program": "The DFT code and BoltzTraP2 26.3.1", "known_error": "In our tests on 28 metals, its plasma frequencies missed the measured ones by 13% in the median and were mostly too high, most of all in the magnets Fe and FeSn, at 1.7 and 2.6 times the measured."}, "notes": ["BoltzTraP2 interpolated the bands from 1014 irreducible k-points. The sums over the Fermi surface are at 300 K, without spin–orbit coupling. The plasma frequency is Drude's, unscreened. All electrons are taken to have one mean free path λ, which isn't calculated. Correlations that make electrons heavier are left out."], "values": {"plasma_frequency_eV": 2.38, "rms_fermi_velocity_1e5_m_per_s": 4.85, "resistivity_times_mean_free_path_1e-16_ohm_m2": 45.2, "lowest_plasma_frequency_eV": 2.2, "highest_plasma_frequency_eV": 2.47, "resistivity_times_mean_free_path_along_best_axis_1e-16_ohm_m2": 40.4, "resistivity_times_mean_free_path_along_worst_axis_1e-16_ohm_m2": 58.9}, "structure": {"cell": {"a": 3.987, "c": 7.512}, "sites": [["Mg", "1a", 0, 0, 0], ["Pt", "1c", 0.5, 0.5, 0], ["Pt", "4i", 0, 0.5, 0.2582], ["Te", "1d", 0.5, 0.5, 0.5]], "relaxed_in": "r²SCAN", "starting_structure": "a calculated one from the Open Quantum Materials Database"}, "ground_state": {"method": "r²SCAN", "program": "dft", "energy_above_hull_meV_per_atom": 33, "magnetic_order": "none"}, "notes_on_the_results": {"notes": ["The plasma frequency is 2.47 eV in the ab plane and 2.20 along c, with a root mean square of 2.38. On their own k-mesh, these sums have 0.16 states per eV and atom at the Fermi level.", "The resistivity times λ is 40.4 × 10⁻¹⁶ Ω m² in the ab plane and 58.9 along c, with a harmonic mean of 45.2."]}, "run_times": {"this_property": ["r²SCAN single point with band energies, 2 runs (7 atoms, 384 k-points): 7 s (bands at 72 k-points) and 16 s (bands at 168 k-points) on 4 vCPUs (AMD EPYC).", "r²SCAN single point with band energies, 5 runs (7 atoms, 384 k-points): from 9 s (bands at 320 k-points) to 19 s (bands at 1,014 k-points) on 16 vCPUs, summing to 64 s.", "BoltzTraP2, band interpolation and Boltzmann transport, 4 runs (7 atoms): from 6 s (5 bands, 72 irreducible k-points) to 13 s (6 bands, 1,014 irreducible k-points) on 4 vCPUs (AMD EPYC), summing to 36 s.", "Together these used 21 vCPU-minutes."]}}